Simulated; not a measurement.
{"formula": "LaPd4Bi4", "space_group": "I4/m", "property": "Bader charges", "method": {"name": "r²SCAN+rVV10, with Bader's analysis of the density", "program": "our DFT code", "known_error": "In our tests on over 100 crystals, our DFT code's and VASP's mean charges of an element differed by 0.01 e in the median, and by about 0.3 e at most, in perchlorates, where our DFT code's match a calculation with all the electrons."}, "notes": ["A Bader charge is not an oxidation state: in a salt it's usually smaller, and in an alloy it also counts how the atoms share the space.", "Our own script averages the atoms' charges, and gives any maximum of the density on a bond between two like atoms of a non-metal or metalloid to those atoms.", "Electrons between the atoms, as in an electride, count as an atom's unless the density has a maximum there.", "The values leave out spin–orbit coupling."], "structure": {"cell": {"a": 9.819, "c": 4.647}, "sites": [["La", "2a", 0, 0, 0], ["Pd", "8h", 0.3051, 0.4302, 0], ["Bi", "8h", 0.1523, 0.6618, 0]], "relaxed_in": "r²SCAN+rVV10", "starting_structure": "a calculated one from the Alexandria database"}, "values": {"mean_charges_e": {"La": 1.59, "Pd": -0.65, "Bi": 0.25}, "mean_basin_volumes_Å3": {"La": 21.8, "Pd": 21.1, "Bi": 29.4}}, "ground_state": {"method": "r²SCAN+rVV10", "program": "our DFT code", "energy_above_hull_meV_per_atom": 95, "magnetic_order": "none"}, "run_times": {"this_property": ["Our DFT code, r²SCAN+rVV10 single point with Bader charges (9 atoms, 375 k-points): 10 s on 16 vCPUs (AMD EPYC)."]}}